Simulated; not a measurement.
{"material": "amorphous Ge₄₀Sb₁₄Te₄₆", "nominal_atomic_percent": {"Ge": 40.0, "Sb": 14.0, "Te": 46.0}, "how_its_cells_were_made": "A learned potential (a NEP) cooled 6 melts of about 100 atoms (starting temperature 1200 K) at 0.7 K/ps, under 0.3 GPa, and another, PET-MAD, annealed them. VASP, in r²SCAN+rVV10 without spin, then relaxed each glass's atoms and volume at 0 K. The melts were cooled under a load, which was chosen to bring six trial glasses near their measured densities. So fast a quench leaves more disorder than a real glass has, and the composition may really crystallise or unmix.", "cell": "Number 4 of 6. One cell's values scatter about the glass's.", "atoms_in_the_cell": {"Ge": 40, "Sb": 14, "Te": 46}, "structure": {"method": "A learned potential's quench, last relaxed in r²SCAN+rVV10 by our DFT code.", "cubic_cell_side_angstrom": 14.554, "positions_angstrom": {"Ge": [[9.53, 0.91, 14.13], [12.98, 0.75, 0.85], [2.17, 11.01, 0.11], [2.36, 7.46, 12.47], [8.01, 2.89, 10.88], [13.82, 4.57, 12.72], [5.76, 11.55, 6.87], [6.35, 13.44, 10.52], [2.22, 0.17, 1.34], [14.26, 8.54, 1.77], [8.64, 10.75, 3.73], [13.65, 8.26, 7.69], [1.41, 4.83, 3.83], [11.94, 1.19, 6.93], [12.16, 2.85, 11.65], [13.69, 12.04, 13.53], [1.77, 5.37, 7.16], [12.45, 4.52, 8.52], [3.4, 5.98, 9.01], [6.1, 1.4, 10.0], [10.44, 14.0, 12.15], [5.78, 0.1, 1.08], [6.33, 5.74, 13.69], [4.39, 3.69, 14.04], [11.38, 3.91, 4.33], [3.82, 0.74, 7.13], [5.01, 1.31, 3.2], [2.34, 13.96, 10.45], [3.95, 7.33, 1.98], [10.94, 7.94, 5.26], [10.29, 0.56, 3.57], [12.36, 10.4, 2.08], [11.8, 11.81, 6.4], [1.12, 9.66, 8.08], [13.95, 5.9, 7.15], [6.38, 2.46, 5.05], [8.67, 10.49, 10.56], [14.09, 13.45, 9.64], [4.22, 11.96, 3.72], [7.73, 6.92, 11.84]], "Sb": [[8.63, 5.37, 9.83], [3.56, 12.61, 7.9], [5.03, 1.15, 13.21], [10.34, 5.21, 13.86], [1.62, 3.51, 13.79], [11.29, 8.41, 8.97], [5.02, 9.01, 6.34], [7.4, 7.68, 7.36], [5.18, 4.92, 5.14], [8.03, 8.66, 0.85], [11.38, 5.96, 10.56], [7.7, 6.42, 4.72], [1.68, 11.45, 6.08], [12.32, 10.17, 11.04]], "Te": [[0.21, 6.45, 11.09], [2.42, 7.02, 5.24], [8.29, 13.93, 1.36], [6.74, 12.71, 4.68], [4.22, 12.31, 11.49], [11.43, 12.27, 3.71], [9.83, 8.14, 13.01], [5.26, 8.2, 14.27], [1.96, 3.12, 5.92], [6.46, 8.99, 10.81], [9.86, 14.25, 6.17], [12.85, 1.64, 4.37], [8.59, 2.85, 3.8], [0.4, 12.69, 1.44], [11.25, 11.66, 0.0], [5.71, 5.12, 7.95], [13.85, 2.6, 9.58], [7.98, 12.49, 12.38], [13.44, 5.77, 4.59], [4.77, 12.24, 1.09], [14.29, 13.38, 6.87], [11.44, 12.39, 9.6], [13.23, 9.46, 5.4], [7.71, 12.2, 8.55], [6.44, 8.75, 3.56], [11.0, 2.64, 0.95], [10.52, 3.61, 6.96], [6.57, 0.92, 7.29], [9.72, 1.07, 10.1], [12.87, 5.93, 0.34], [3.51, 1.83, 9.65], [2.91, 14.42, 4.06], [7.77, 2.81, 13.52], [10.67, 8.35, 2.58], [14.48, 9.41, 13.8], [3.47, 8.69, 8.96], [9.24, 9.91, 6.26], [0.49, 2.39, 1.61], [2.16, 0.48, 12.98], [0.54, 10.93, 10.36], [3.92, 5.27, 11.51], [13.26, 0.6, 12.7], [8.23, 5.83, 1.28], [4.19, 3.61, 2.18], [1.83, 6.26, 0.34], [2.33, 9.55, 2.44]]}}, "density": {"method": "The volume that VASP's r²SCAN+rVV10 gave after the learned potential's quench.", "known_error": "It was about 4% under the measured density in 32 chalcogenide glasses and films.", "g_per_cm3": 5.64}, "thermal_conductivity": {"method": "Calculated by the harmonic theory of Allen and Feldman, in r²SCAN+rVV10 without spin, by our plane-wave PAW DFT code. That relaxed the cell's atoms again at its volume, to 0.003 eV/Å, and found its force constants by perturbation theory, at 300 eV and Γ. They were interpolated to 4×4×4 wavevectors. The long-ranged forces of the Born charges are left out in this cell, where the filled and empty levels at that k-point, which may be a defect's, lie within 0.5 eV, and the levels there are smeared by 0.05 eV. A mode's diffusivity sums its couplings to the others by the heat flux, and we gave that sum's delta function a Gaussian's standard deviation of 0.31 meV, which is four spacings of the lower half of the modes. The modes have Bose–Einstein statistics, and the structure is frozen at every temperature. Anharmonicity, the long free paths of sound waves, any electrons' heat and a film's interfaces are left out.", "known_error": "It usually reads low, and it failed its check on changes. For about 35 chalcogenide glasses and films at room temperature, it gave a median of about 0.75 of the measured value, and 0.6 to 1.15 for eight in ten. Most bulk selenides read about 0.7, as did Ge₂Sb₂Te₅, the best-measured film, while one laboratory's films and two Te-rich glasses mostly read high. It followed the changes among bulk Ge–Ga–Se glasses, but among like tellurides it did worse than assuming none. Other temperatures are unchecked, and many such glasses soften or crystallise below 600 K.", "at_300_k_w_per_m_k": 0.174, "along_x_y_and_z_at_300_k_w_per_m_k": [0.179, 0.16, 0.182], "by_temperature_w_per_m_k": {"100 K": 0.161, "150 K": 0.169, "200 K": 0.171, "250 K": 0.173, "300 K": 0.174, "400 K": 0.174, "500 K": 0.175, "600 K": 0.175}}, "run_times": ["r²SCAN+rVV10 relaxation, perturbation theory and Allen–Feldman sums in our DFT code (100 atoms): 1,060 s on 16 vCPUs (AMD EPYC)."]}